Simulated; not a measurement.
{"formula": "Sc2CoRh", "space_group": "P4/mmm", "property": "orbital make-up of the electronic states", "method": {"name": "r²SCAN, with Löwdin's projections of the states", "program": "our DFT code", "known_error": "In our tests on 61 crystals, our DFT code and VASP agreed within 0.05 eV on a centre and 1 point on a share nine times in ten, but another choice of orbitals often changes a share by 10 to 60% of itself, and typically moves a centre by 0.1 eV, or by 0.3 for an early metal's d and 0.7 for a metal's p."}, "notes": ["Our DFT code projects the states on free atoms' orbitals, made orthogonal by Löwdin's method, and our own script averages over energy, so counts and shares are approximate.", "A shell's centre is the mean energy of the middle 80% of its filled states, over all its element's atoms, and its marks are the means around their 10% and 90% points. Its count includes its share of the bonds, so a formally empty shell has one too.", "Energies are from the Fermi level, and states are counted down to −12 eV, or −17 for Sc 3d. A shell may have gaps between its marks, so its centre is a mean and needn't be a level. Weight in a distant band can pull a mark far out, and the centre too.", "Densities of states are of both spins, and are converged to about 5%, except beside narrow peaks and in dips. Those at the Fermi level are averaged over about 0.1 eV, so beside a steep edge they take in its tail.", "The rest of the states lies in shells that aren't named, such as most elements' outer s, or in no orbital, as between the atoms. Most metals' empty p shells aren't projected on, so their neighbours' counts and shares take in part of that weight.", "The d shell of Sc is wide enough to take in part of the neighbours' states, so its weight in the filled states and at the Fermi level can be too high.", "The remaining notes are on the crystal's structure and ground state.", "r²SCAN can give a metal moments that are too large, or that the real one lacks, and can choose the wrong order."], "caution": "The crystal's structure or ground state is in some doubt; see the notes after the results.", "structure": {"cell": {"a": 3.168, "c": 6.388}, "sites": [["Sc", "2g", 0, 0, 0.2435], ["Co", "1c", 0.5, 0.5, 0], ["Rh", "1d", 0.5, 0.5, 0.5]], "relaxed_in": "r²SCAN", "starting_structure": "a calculated one from the Alexandria database"}, "values": {"filled_shells": {"Sc 3d": {"electrons_per_atom": 1.9, "centre_eV": -2.09, "lower_mark_eV": -3.7, "upper_mark_eV": -0.6}, "Co 3d": {"electrons_per_atom": 7.9, "centre_eV": -1.78, "lower_mark_eV": -3.0, "upper_mark_eV": -0.9}, "Rh 4d": {"electrons_per_atom": 8.4, "centre_eV": -2.7, "lower_mark_eV": -3.8, "upper_mark_eV": -1.5}}, "states_at_the_fermi_level_per_eV_per_atom": 0.32, "mean_states_per_eV_per_atom_in_ranges_from_the_fermi_level": {"−1.5 to 0 eV": 0.99, "−0.3 to 0 eV": 0.33, "0 to 0.3 eV": 0.32, "0 to 1.5 eV": 0.53}, "shares_at_the_fermi_level_percent": {"Sc 3d": 41, "Rh 4d": 15, "Co 3d": 10, "the rest": 33}, "states_at_the_fermi_level_per_eV_per_atom_of_its_element": {"Sc 3d": 0.26, "Co 3d": 0.13, "Rh 4d": 0.19}}, "ground_state": {"method": "r²SCAN", "program": "our DFT code", "energy_above_hull_meV_per_atom": 0, "magnetic_order": "ferromagnetic"}, "notes_on_the_results": {"notes": ["Within 1.5 eV of the Fermi level the density of states, per eV and atom and averaged over about 0.1 eV, is highest (1.67) at the lower end of that range. Within 1.5 eV of the Fermi level it is lowest (0.31) at +0.35 eV.", "The remaining notes are on the crystal's structure and ground state.", "Learned potentials relaxed some other structures of this formula and put them higher, and DFT didn't calculate them, so one may still be lower."]}, "run_times": {"this_property": ["Our DFT code, r²SCAN single point with density of states (4 atoms, 726 k-points, 4,851-point k-mesh for the density of states, spin-polarised): 63 s on 4 vCPUs (AMD EPYC)."]}}